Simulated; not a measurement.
{"formula": "Cm(BF4)3", "space_group": "P6_3/m", "property": "electric field gradients and quadrupole couplings", "method": {"name": "r²SCAN", "program": "dft", "known_error": "In our tests on 74 crystals, none a known magnet or with a U, 83 quadrupole couplings lay typically 10% from the measured ones, but small ones can be far off, and in four salts with nearly degenerate d orbitals Fe's Mössbauer splittings were mostly 1.6 to 3 times too large."}, "notes": ["The gradients are for atoms at rest. Vzz is the tensor's principal value of largest size. A coupling is the size of eQVzz/h, for the isotope's tabulated quadrupole moment Q (Stone, IAEA, INDC(NDS)-0833, 2021). A site's number counts its element's sites in the structure's order.", "Spin–orbit coupling is left out, which can move the gradients at and beside Cm. In our tests it moved some heavy elements' by next to nothing, and Bi's in Bi₂Se₃ by over half.", "The gradients are those of the magnetic state, whose order, uneven filling of the orbitals or slight distortion can give a site a gradient or an asymmetry that the structure's symmetry forbids. Where it makes a site's atoms differ, the largest is given. An NQR line leaves out the hyperfine field of that order, which would split it.", "The remaining notes are on the crystal's structure and ground state.", "Nearly all the compounds of Cm from which the hull is built are copies of like elements' compounds, so a missing competing phase is likelier than usual.", "The gap of a halide in r²SCAN is typically 25 to 35% too narrow, by our tests.", "With spin–orbit coupling a gap in r²SCAN is usually too narrow, so it needn't be nearer the real one than the gap without.", "r²SCAN can choose the wrong magnetic order, or give one to a crystal that really has none."], "caution": "The crystal's structure or ground state is in some doubt; see the notes after the results.", "values": {"sites": {"Cm": {"Vzz_1e21_V_per_m2": null}, "B": {"Vzz_1e21_V_per_m2": -1.01, "asymmetry": 0.01, "Vzz_axis": "at right angles to c (towards a neighbouring F)", "isotope": "11B", "quadrupole_coupling_size_MHz": 0.99, "highest_NQR_line_MHz": 0.495}, "F1": {"Vzz_1e21_V_per_m2": 15.5, "asymmetry": 0.13}, "F2": {"Vzz_1e21_V_per_m2": 14.7, "asymmetry": 0.03}, "F3": {"Vzz_1e21_V_per_m2": 16.2, "asymmetry": 0.02}}}, "structure": {"cell": {"a": 9.004, "c": 5.773}, "sites": [["Cm", "2c", "1/3", "2/3", 0.25], ["B", "6h", 0.3835, 0.0925, 0.25], ["F", "6h", 0.0276, 0.4715, 0.25], ["F", "6h", 0.2133, 0.0154, 0.25], ["F", "12i", 0.2001, 0.742, 0.5522]], "relaxed_in": "r²SCAN", "starting_structure": "a guess, made by putting other elements into another crystal's structure, with its cell estimated from like compounds, by learned potentials and a fit to DFT's volumes"}, "ground_state": {"method": "r²SCAN", "program": "dft", "energy_above_hull_meV_per_atom": 0, "magnetic_order": "ferromagnetic", "kind_of_order_is_decided_in_this_method": false}, "notes_on_the_results": {"notes": ["In 10²¹ V/m², Vzz comes out as −12.4 (asymmetry 0.00) at Cm. That isn't given as a value, since the f shell may be partly filled, and this calculation can't be relied on for which of its orbitals are filled.", "Among the atoms of B, Vzz lies along 3 different directions.", "By Löwdin's projections, B's p orbital along the axis of Vzz holds 0.51 electrons, and the two across it 0.50 each on average. These counts move charge from anions to cations, so they compare only between sites with like neighbours, and to about 0.03 electron. In our tests an imbalance of under 0.2 electron followed the gradient poorly.", "The remaining notes are on the crystal's structure and ground state.", "The magnetic order is undecided, since the lowest states are too close to rank with confidence."]}, "run_times": {"this_property": ["r²SCAN single point with electric field gradients (32 atoms, 112 k-points, spin-polarised): 21 s on 16 vCPUs (Intel Xeon).", "r²SCAN single point (32 atoms, 112 k-points, spin-polarised): 41 s on 16 vCPUs (Intel Xeon).", "Together these used 17 vCPU-minutes."]}}